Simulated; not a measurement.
{"formula": "HfFeGe", "space_group": "I4/mmm", "property": "relaxed structure and formation energy", "method": {"name": "r²SCAN", "program": "dft", "known_error": "On magnetic metals in our tests, it missed measured formation enthalpies by 0.08 eV per atom and volumes by 2% on average. Its competing phases and elements may have used any of our builds. Put on one zero, their energies agreed within 0.13 meV per atom in nine of ten, but about one magnetic run in fifty ended in another state."}, "notes": ["A learned potential took the relaxation's first steps, and DFT finished it. No distortion of lower symmetry was looked for, except any that an order of spins or orbitals brings, so the crystal may be unstable against one.", "The values with spin–orbit coupling rest on a further run, with no atom moved and the spins started along c. All the others leave it out.", "The hull is built from a list of measured and predicted phases of these elements, in the same method. Most of those were relaxed by a learned potential and then loosely by DFT, which in a few left the potential's cell as it was.", "In our tests the cohesive energies of 22 transition metals missed by 0.4 eV per atom on average, and a compound carries its elements' errors in proportion.", "The states at the Fermi level are averaged over about 0.1 eV.", "The formation energy is relative to hcp Hf, ferromagnetic bcc Fe and diamond Ge.", "r²SCAN puts the magnetic metals Cr, Fe and Co too low in energy beside many of their compounds, so one that has been made can seem unstable, most of all where that element is among its competing phases. In our tests, the formation energies of CoSb, Co₂P, Zr₂Co, HfCo₂, FeGe, FeSi and Cr₃Si lay about 0.1 to 0.2 eV per atom above measured ones, but those of Pt's alloys with Cr or Fe (CrPt₃, FePt, FePt₃ and Fe₃Pt) lay about as far below.", "r²SCAN can give a metal moments that are too large, or that the real one lacks, and can choose the wrong order."], "values": {"formation_energy_eV_per_atom": -0.548, "energy_above_hull_meV_per_atom": 9, "cohesive_energy_eV_per_atom": 5.52, "band_gap_eV": 0.0, "states_at_fermi_level_per_eV_per_atom": 0.48, "unenhanced_sommerfeld_coefficient_mJ_per_K2_per_mol_of_atoms": 1.13, "density_g_per_cm3": 10.63, "volume_Å3_per_atom": 15.98, "magnetic_order": "ferromagnetic", "kind_of_order_is_decided_in_this_method": true, "net_moment_μB_per_formula_unit": 2.57, "formation_energy_with_spin_orbit_eV_per_atom": -0.548, "band_gap_with_spin_orbit_eV": 0.0, "states_at_fermi_level_with_spin_orbit_per_eV_per_atom": 0.47, "dimensions_of_bonding": 3, "is_polar": false, "nearest_neighbours_Å": {"Fe–Ge": 2.55, "Hf–Ge": 2.71}, "neighbours": {"Hf": "5 Ge (4 at 2.71 and 1 at 2.78 Å), 4 Fe at 3.01 Å and 4 Hf at 3.41 Å", "Fe": "4 Ge at 2.55 Å, 4 Fe at 2.64 Å and 4 Hf at 3.01 Å [cuboctahedron]", "Ge": "4 Fe at 2.55 Å and 5 Hf (4 at 2.71 and 1 at 2.78 Å)"}, "shortest_distances_of_other_pairs_Å": {"Ge–Ge": 3.47}, "lowest_mixture_of_other_formulas": [{"formula": "Hf5Ge4", "space_group": "Pnma", "share_of_atoms": 0.536, "formation_energy_eV_per_atom": -0.763, "structure_is_from": "the Materials Project"}, {"formula": "Fe9Ge", "space_group": "C2/m", "share_of_atoms": 0.331, "formation_energy_eV_per_atom": -0.05, "structure_is_by_analogy": true}, {"formula": "Hf4Fe4Ge7", "space_group": "I4/mmm", "share_of_atoms": 0.133, "formation_energy_eV_per_atom": -0.435, "structure_is_from": "the Materials Project"}], "energy_above_that_mixture_meV_per_atom": -64}, "structure": {"cell": {"a": 3.734, "c": 13.752}, "sites": [["Hf", "4e", 0, 0, 0.1716], ["Fe", "4c", 0, 0.5, 0], ["Ge", "4e", 0, 0, 0.3737]], "relaxed_in": "r²SCAN", "before_relaxation": {"source": "a calculated one from the Alexandria database", "space_group": "I4/mmm", "cell": {"a": 3.777, "c": 13.328}, "sites": [["Hf", "4e", 0, 0, 0.1657], ["Fe", "4c", 0, 0.5, 0], ["Ge", "4e", 0, 0, 0.3765]]}}, "notes_on_the_results": {"notes": ["The crystal lies 9 meV per atom above another structure of this formula, one from our own calculations in space group Pnma. That structure has a formation energy of −0.557 eV per atom and 15.7 Å³ per atom, and is listed with 12 atoms in its primitive cell. On its own mesh of k-points, that structure's gap is zero in r²SCAN.", "Another structure of this formula, one from the Materials Project in space group P-62m, lies 11 meV per atom above the crystal."]}, "run_times": {"relaxation_and_ground_state": ["The learned potential PET-OMat, first guess at the structure, which DFT may not use (6 atoms): 8 s on 4 vCPUs (AMD EPYC).", "r²SCAN single point, 12 runs: from 8 s (6 atoms, 400 k-points, light settings) to 36 s (12 atoms, 200 k-points, spin-polarised, light settings) on 4 vCPUs (Intel Xeon), summing to 3.9 min.", "r²SCAN single point, 4 runs (spin-polarised): from 7 s (12 atoms, 512 k-points) to 43 s (24 atoms, 128 k-points, light settings) on 16 vCPUs, summing to 1.7 min.", "r²SCAN relaxation, 4 runs (spin-polarised, 6 steps): from 8 s (6 atoms, 400 k-points) to 1.9 min (24 atoms, 120 k-points) on 16 vCPUs, summing to 2.8 min.", "r²SCAN relaxation, 2 runs (6 atoms, 400 k-points): 12 s (2 steps) and 20 s (8 steps) on 4 vCPUs (Intel Xeon).", "r²SCAN single point with band energies (6 atoms, 1,024 k-points, bands at 223 k-points, spin-polarised): 12 s on 16 vCPUs (AMD EPYC).", "r²SCAN single point with density of states (6 atoms, 243 k-points, 1,944-point k-mesh for the density of states, spin-polarised): 45 s on 4 vCPUs (Intel Xeon).", "r²SCAN+SOC single point with density of states (6 atoms, 243 k-points, 1,944-point k-mesh for the density of states): 58 s on 16 vCPUs (Intel Xeon).", "Together these used 1.9 vCPU-hours."]}}